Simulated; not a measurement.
{"formula": "BiTa(P2O7)2", "space_group": "P2_1/c", "property": "relaxed structure and formation energy", "method": {"name": "r²SCAN", "program": "dft", "known_error": "On oxides and halides in our tests, it missed measured formation enthalpies by 0.07 eV per atom and volumes by 1% on average. Its competing phases and elements may have used one too. Put on one zero, their energies agreed within 0.13 meV per atom in nine of ten, but about one magnetic run in fifty ended in another state."}, "notes": ["A learned potential took the relaxation's first steps, and DFT finished it. No distortion of lower symmetry was looked for, except any that an order of spins or orbitals brings, so the crystal may be unstable against one.", "The values with spin–orbit coupling rest on a further run, with no atom moved. All the others leave it out. In our tests on four compounds of Pb, formation energies lay 0.12 eV per atom below measured enthalpies on average without the coupling, and 0.03 below with it.", "The hull is built from a list of measured and predicted phases of these elements, in the same method. Most of those were relaxed by a learned potential and then loosely by DFT, which in a few left the potential's cell as it was.", "In our tests the cohesive energies of 22 transition metals missed by 0.4 eV per atom on average, and a compound carries its elements' errors in proportion.", "Without spin–orbit coupling, which lowers free atoms of Tl, Pb, Bi and Po, the cohesive energy is too high.", "A label such as P1 counts that element's sites, in the structure's order.", "Our list of phases has no other structure of this formula, so none was compared.", "The relaxed crystal is itself among the listed phases, one from the Materials Project."], "values": {"formation_energy_eV_per_atom": -2.373, "energy_above_hull_meV_per_atom": 23, "cohesive_energy_eV_per_atom": 5.55, "band_gap_eV": 3.59, "gap_is_direct": false, "least_direct_gap_eV": 3.72, "density_g_per_cm3": 3.99, "volume_Å3_per_atom": 15.36, "magnetic_order": "none", "formation_energy_with_spin_orbit_eV_per_atom": -2.341, "band_gap_with_spin_orbit_eV": 3.51, "least_direct_gap_with_spin_orbit_eV": 3.64, "dimensions_of_bonding": 3, "is_polar": false, "nearest_neighbours_Å": {"P–O": 1.48, "Ta–O": 1.93, "Bi–O": 2.31}, "neighbours": {"Bi": "6 O (4 at 2.31 and 2 at 2.37 Å) [BiO₆ octahedron, angles 83 to 97°]", "Ta": "6 O (2 at 1.93 and 4 at 1.97 Å) [TaO₆ octahedron]", "P1 and P2": "4 O at 1.48 to 1.58 Å", "O1 and O2": "2 P at 1.57 to 1.58 Å (180° apart)", "O3, O4 and O5": "1 P at 1.48 to 1.50 Å and 1 Bi at 2.31 to 2.37 Å (P–O–Bi 146 to 159°)", "O6, O7 and O8": "1 P at 1.53 to 1.56 Å and 1 Ta at 1.93 to 1.97 Å (P–O–Ta 155 to 169°)"}, "lowest_mixture_of_other_formulas": [{"formula": "BiTa3(PO4)6", "space_group": "R3", "share_of_atoms": 0.567, "formation_energy_eV_per_atom": -2.573, "structure_is_by_analogy": true}, {"formula": "BiP3O9", "space_group": "P2_1/c", "share_of_atoms": 0.433, "formation_energy_eV_per_atom": -2.166, "structure_is_from": "the Materials Project"}], "energy_above_that_mixture_meV_per_atom": 23}, "structure": {"cell": {"a": 8.607, "b": 8.44, "c": 8.457, "beta": 91.13}, "sites": [["Bi", "2a", 0, 0, 0], ["Ta", "2d", 0.5, 0, 0.5], ["P", "4e", 0.1285, 0.0876, 0.6009], ["P", "4e", 0.4117, 0.6162, 0.6134], ["O", "2b", 0.5, 0, 0], ["O", "2c", 0, 0, 0.5], ["O", "4e", 0.1041, 0.2374, 0.0873], ["O", "4e", 0.1312, 0.0211, 0.7652], ["O", "4e", 0.2407, 0.605, 0.5915], ["O", "4e", 0.2797, 0.0373, 0.5165], ["O", "4e", 0.4689, 0.5714, 0.7801], ["O", "4e", 0.4759, 0.7195, 0.0752]], "relaxed_in": "r²SCAN", "before_relaxation": {"source": "a calculated one from the Materials Project", "space_group": "P2_1/c", "cell": {"a": 8.59, "b": 8.428, "c": 8.442, "beta": 91.28}, "sites": [["Bi", "2a", 0, 0, 0], ["Ta", "2d", 0.5, 0, 0.5], ["P", "4e", 0.1284, 0.0876, 0.6007], ["P", "4e", 0.4118, 0.6161, 0.6126], ["O", "2b", 0.5, 0, 0], ["O", "2c", 0, 0, 0.5], ["O", "4e", 0.1048, 0.2376, 0.0861], ["O", "4e", 0.1307, 0.0222, 0.7653], ["O", "4e", 0.2409, 0.6059, 0.5895], ["O", "4e", 0.2792, 0.0363, 0.5171], ["O", "4e", 0.468, 0.5712, 0.7795], ["O", "4e", 0.4769, 0.7201, 0.075]]}}, "notes_on_the_results": {"notes": ["Through its 6 O, Bi shares corners with 6 P. Through its 6 O, Ta shares corners with 6 P. Through its 4 O, P1 shares corners with 2 Bi, 1 Ta and 1 P (P–O–P 180°). Through its 4 O, P2 shares corners with 1 Bi, 2 Ta and 1 P (P–O–P 180°).", "The formation energy is relative to rhombohedral Bi, bcc Ta, black P (measured enthalpies usually start from red P or else from white P, which lies higher) and O₂ molecules.", "No moments survive from a start with parallel spins.", "The band gap is indirect, from the zone-boundary point k = (0, 0.5, 0.5) to the zone-boundary point k = (0.5, 0, 0). The least direct gap lies at Γ. Here k is in the reciprocal axes of the conventional cell.", "Without spin–orbit coupling, a wide gap in r²SCAN of an oxide of Bi is typically within about 10% of the measured edge of absorption."]}, "run_times": {"relaxation_and_ground_state": ["The learned potential PET-MAD, first guess at the structure, which DFT may not use (40 atoms): 14 s on 4 vCPUs (Intel Xeon).", "r²SCAN single point, 2 runs (40 atoms): 18 s (3×3×3 k-mesh, spin-polarised) and 18 s (72 k-points) on 16 vCPUs (AMD EPYC).", "r²SCAN single point (40 atoms, 12 k-points): 18 s on 4 vCPUs (AMD EPYC).", "r²SCAN relaxation (40 atoms, 3×3×3 k-mesh, 5 steps): 17 s on 16 vCPUs (AMD EPYC).", "r²SCAN single point with band energies, 3 runs (40 atoms, 3×3×3 k-mesh): from 12 s (bands at 37 k-points) to 25 s (bands at 70 k-points) on 16 vCPUs (AMD EPYC), summing to 52 s.", "r²SCAN+SOC single point with band energies (40 atoms, 12 k-points, bands at 14 k-points): 31 s on 16 vCPUs (AMD EPYC).", "Together these used 38 vCPU-minutes."]}}